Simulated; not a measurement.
{"series": "Rh through sheets with a six-atom hole (one ring) whose 6 rim atoms each carry one H", "what_changes": "the sheet", "about": "These values are gathered from the members' own records, and the series may have further members that aren't given here. A pair of members is compared in the methods that have both. The methods disagree on it if two put it in opposite orders, each by more than any stated margin, and it's otherwise too close to tell if one is within that margin. Signs are counted likewise. A percentage is null where the mean size is within the margin. Agreement between methods doesn't show that they're right.", "quantities": [{"quantity": "the barrier for one neutral atom to pass through, from where it lands on the upper face (0 where it falls into the opening; a low one can hide a deep trap, as it leaves out the energy to get away), in eV", "methods_and_checks": ["Plane-wave PAW DFT in our DFT code, on a neutral, free-standing sheet. r²SCAN+rVV10 (in TaS₂ and NbS₂, rev-vdW-DF2) relaxed the minima and paths, which the learned potential PET-MAD-S 1.6 proposed, and the other functionals are single points at its structures. The barriers are unchecked, as we found no measured one for a metal's passage through a known opening. Against related measurements, mostly on supported sheets or bulk crystals, r²SCAN+rVV10 missed two of our marks. Taking a top under the free atom's energy plus 0.3 eV as passable, it gave 4 of 5 reported outcomes (3 of them inferred with DFT's help), but not the only one that was blocked, Au at bilayer silica. For K on graphene it gave a binding 46% (0.46 eV) stronger, and a height just over 7% lower, than those on graphite, against marks of 25% and 7%. It met our marks on 6 bond lengths in graphene's holes (1.2% off on average; 4 are EXAFS fits of N-doped carbon powders) and on adatoms' sites and magnetism (5 of 6 right, but not Co's site). The search can miss a lower path or minimum. A second one, with other random starts and twice the effort, moved 5 of 58 random cases' barriers by over 0.1 eV: one down by 0.4 eV (53%), and four up by 8 to 14%. Another learned potential led DFT to a barrier over 0.1 eV lower in 2 of 27 (by 4 to 5%), and to such a deeper minimum in 1 of 28 (by 7% of its binding). Cells about twice as large moved 10 barriers by 0.05 eV on average (1.5% of their mean, but 45% of the smallest), and their binding energies by up to 7%, though the cases that depend most on the k-mesh weren't among them. In 4 cases VASP, on the same structures, differed by up to 0.02 eV in the barrier (at most 8%) and up to 0.13 eV in the binding energy (29% of that one)."], "members": [{"member": "graphene", "r²SCAN+rVV10": 0.82, "HSE06+rVV10": 1.08, "rev-vdW-DF2": 0.84, "RPBE": 0.94}, {"member": "monolayer h-BN", "note": "A trap lies on the path, out of which the atom has to climb about 0.9 eV in r²SCAN+rVV10, more than the barrier from above. In r²SCAN+rVV10 the opening holds the atom 1.0 eV more tightly than the perfect sheet does, so getting away costs more than passing.", "r²SCAN+rVV10": 0.31, "HSE06+rVV10": 0.28, "rev-vdW-DF2": 0.27, "RPBE": 0.26}], "agreement": {"margin": 0.1, "all methods": {"on_each_member's_sign": {"agree": 2, "disagree": 0}, "on_each_pair's_order": {"agree": 1, "disagree": 0}}, "HSE06+rVV10 against r²SCAN+rVV10": {"on_each_member's_sign": {"agree": 2, "disagree": 0}, "on_each_pair's_order": {"agree": 1, "disagree": 0}, "mean_difference": 0.115, "mean_absolute_difference_as_percent_of_the_mean_size": 25.7, "mean_absolute_difference_in_changes_between_members_as_percent_of_their_mean_size": 56.9}, "rev-vdW-DF2 against r²SCAN+rVV10": {"on_each_member's_sign": {"agree": 2, "disagree": 0}, "on_each_pair's_order": {"agree": 1, "disagree": 0}, "mean_difference": -0.01, "mean_absolute_difference_as_percent_of_the_mean_size": 5.3, "mean_absolute_difference_in_changes_between_members_as_percent_of_their_mean_size": 11.8}, "RPBE against r²SCAN+rVV10": {"on_each_member's_sign": {"agree": 2, "disagree": 0}, "on_each_pair's_order": {"agree": 1, "disagree": 0}, "mean_difference": 0.035, "mean_absolute_difference_as_percent_of_the_mean_size": 15.0, "mean_absolute_difference_in_changes_between_members_as_percent_of_their_mean_size": 33.3}}}, {"quantity": "the atom's binding energy in the deepest minimum that was found at the opening with the sheet's atoms in their places, from the free atom (positive where it binds), in eV", "methods_and_checks": ["Plane-wave PAW DFT in our DFT code, on a neutral, free-standing sheet. r²SCAN+rVV10 (in TaS₂ and NbS₂, rev-vdW-DF2) relaxed the minima and paths, which the learned potential PET-MAD-S 1.6 proposed, and the other functionals are single points at its structures. The barriers are unchecked, as we found no measured one for a metal's passage through a known opening. Against related measurements, mostly on supported sheets or bulk crystals, r²SCAN+rVV10 missed two of our marks. Taking a top under the free atom's energy plus 0.3 eV as passable, it gave 4 of 5 reported outcomes (3 of them inferred with DFT's help), but not the only one that was blocked, Au at bilayer silica. For K on graphene it gave a binding 46% (0.46 eV) stronger, and a height just over 7% lower, than those on graphite, against marks of 25% and 7%. It met our marks on 6 bond lengths in graphene's holes (1.2% off on average; 4 are EXAFS fits of N-doped carbon powders) and on adatoms' sites and magnetism (5 of 6 right, but not Co's site). The search can miss a lower path or minimum. A second one, with other random starts and twice the effort, moved 5 of 58 random cases' barriers by over 0.1 eV: one down by 0.4 eV (53%), and four up by 8 to 14%. Another learned potential led DFT to a barrier over 0.1 eV lower in 2 of 27 (by 4 to 5%), and to such a deeper minimum in 1 of 28 (by 7% of its binding). Cells about twice as large moved 10 barriers by 0.05 eV on average (1.5% of their mean, but 45% of the smallest), and their binding energies by up to 7%, though the cases that depend most on the k-mesh weren't among them. In 4 cases VASP, on the same structures, differed by up to 0.02 eV in the barrier (at most 8%) and up to 0.13 eV in the binding energy (29% of that one)."], "members": [{"member": "graphene", "r²SCAN+rVV10": 2.07, "HSE06+rVV10": 1.85, "rev-vdW-DF2": 2.49, "RPBE": 1.7}, {"member": "monolayer h-BN", "r²SCAN+rVV10": 2.04, "HSE06+rVV10": 1.7, "rev-vdW-DF2": 2.29, "RPBE": 1.51}], "agreement": {"margin": 0.1, "all methods": {"on_each_member's_sign": {"agree": 2, "disagree": 0}, "on_each_pair's_order": {"agree": 0, "disagree": 0, "too_close_to_tell": 1}}, "HSE06+rVV10 against r²SCAN+rVV10": {"on_each_member's_sign": {"agree": 2, "disagree": 0}, "on_each_pair's_order": {"agree": 0, "disagree": 0, "too_close_to_tell": 1}, "mean_difference": -0.28, "mean_absolute_difference_as_percent_of_the_mean_size": 13.6, "mean_absolute_difference_in_changes_between_members_as_percent_of_their_mean_size": null}, "rev-vdW-DF2 against r²SCAN+rVV10": {"on_each_member's_sign": {"agree": 2, "disagree": 0}, "on_each_pair's_order": {"agree": 0, "disagree": 0, "too_close_to_tell": 1}, "mean_difference": 0.335, "mean_absolute_difference_as_percent_of_the_mean_size": 16.3, "mean_absolute_difference_in_changes_between_members_as_percent_of_their_mean_size": null}, "RPBE against r²SCAN+rVV10": {"on_each_member's_sign": {"agree": 2, "disagree": 0}, "on_each_pair's_order": {"agree": 0, "disagree": 0, "too_close_to_tell": 1}, "mean_difference": -0.45, "mean_absolute_difference_as_percent_of_the_mean_size": 21.9, "mean_absolute_difference_in_changes_between_members_as_percent_of_their_mean_size": null}}}]}